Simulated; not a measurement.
{"formula": "YVO4", "space_group": "I4_1/amd", "property": "relaxed structure and formation energy", "method": {"name": "r²SCAN", "program": "dft", "known_error": "On oxides and halides in our tests, it missed measured formation enthalpies by 0.07 eV per atom and volumes by 1% on average. Its competing phases and elements may have used one too. Put on one zero, their energies agreed within 0.13 meV per atom in nine of ten, but about one magnetic run in fifty ended in another state."}, "notes": ["A learned potential took the relaxation's first steps, and DFT finished it. No distortion of lower symmetry was looked for, except any that an order of spins or orbitals brings, so the crystal may be unstable against one.", "The hull is built from a list of measured and predicted phases of these elements, in the same method. Most of those were relaxed by a learned potential and then loosely by DFT, which in a few left the potential's cell as it was.", "In our tests the cohesive energies of 22 transition metals missed by 0.4 eV per atom on average, and a compound carries its elements' errors in proportion.", "The formation energy is relative to hcp Y (ferromagnetic in r²SCAN, unlike the real metal; the moments lower that metal by about 40 meV per Y atom), bcc V and O₂ molecules.", "In our tests on thirteen oxides of pentavalent V, the gap in r²SCAN was from 13% narrower than the measured one to 30% wider, and more often wider."], "structure": {"origin_choice": 2, "cell": {"a": 7.129, "c": 6.284}, "sites": [["Y", "4a", 0, 0.75, 0.125], ["V", "4b", 0, 0.25, 0.375], ["O", "16h", 0, 0.066, 0.2014]], "relaxed_in": "r²SCAN", "before_relaxation": {"source": "a measured one from the Crystallography Open Database", "space_group": "I4_1/amd", "origin_choice": 2, "cell": {"a": 7.118, "c": 6.289}, "sites": [["Y", "4a", 0, 0.75, 0.125], ["V", "4b", 0, 0.25, 0.375], ["O", "16h", 0, 0.0658, 0.2008]]}}, "values": {"formation_energy_eV_per_atom": -3.294, "energy_above_hull_meV_per_atom": 0, "cohesive_energy_eV_per_atom": 6.65, "band_gap_eV": 3.34, "gap_is_direct": true, "least_direct_gap_eV": 3.34, "density_g_per_cm3": 4.24, "volume_Å3_per_atom": 13.31, "magnetic_order": "none", "dimensions_of_bonding": 3, "is_polar": false, "nearest_neighbours_Å": {"V–O": 1.71, "Y–O": 2.3}, "neighbours": {"Y": "8 O (4 at 2.30 and 4 at 2.43 Å) [distorted YO₈ triangular dodecahedron]", "V": "4 O at 1.71 Å [VO₄ tetrahedron, angles 101 to 114°]", "O": "1 V at 1.71 Å and 2 Y at 2.30 and 2.43 Å"}, "shortest_distances_of_other_pairs_Å": {"Y–V": 3.14, "Y–Y": 3.9, "V–V": 3.9}, "lowest_mixture_of_other_formulas": [{"formula": "Y5V2O12", "space_group": "C2/m", "share_of_atoms": 0.633, "formation_energy_eV_per_atom": -3.516, "structure_is_from": "Alexandria"}, {"formula": "V2O5", "space_group": "P4/n", "share_of_atoms": 0.35, "formation_energy_eV_per_atom": -2.478, "structure_is_from": "our own calculations"}, {"formula": "O2", "space_group": "C2/m", "share_of_atoms": 0.017, "formation_energy_eV_per_atom": -0.028, "structure_is_from": "the Materials Project"}], "energy_above_that_mixture_meV_per_atom": -200}, "measured": ["Measured at an unlisted temperature: a = 7.118 Å and c = 6.289 Å (Chakoumakos et al., Journal of Solid State Chemistry, 1994; COD 9009764). The relaxed volume is 0.2% larger. In the measured cell, the relaxed fractional coordinates put every atom within 0.01 Å of its measured place.", "The measured optical gap is 3.78 eV, at an unstated temperature, by optical absorption, on a single crystal, taken here to be of the form with space group I4_1/amd (Panchal et al., arXiv:1201.5248, 2012).", "The measured slope of the gap with pressure is 18.7 meV/GPa, by optical absorption, on a single crystal (Panchal et al., arXiv:1201.5248, 2012).", "The measured bulk modulus is 130 GPa, at room temperature, by high-pressure x-ray diffraction, on a powder (quoted by Errandonea and Garg, arXiv:1805.12418, 2018).", "The measured pressure of the first change of structure is about 7.4 GPa, to the scheelite type, by optical absorption, on a single crystal (Panchal et al., arXiv:1201.5248, 2012).", "The measured melting point is 2083 ± 25 K (quoted by Denisova et al., 2014).", "The measured thermal conductivity of the lattice is 12.1 W/(m K), along c, at room temperature, by a quasi-one-dimensional flash method, on a single crystal (Sato and Taira, Conference on Lasers and Electro-Optics, 2006).", "The measured thermal conductivity of the lattice is 8.9 W/(m K), in the basal plane, at room temperature, by a quasi-one-dimensional flash method, on a single crystal (Sato and Taira, Conference on Lasers and Electro-Optics, 2006).", "The measured highest Raman-active phonon that isn't an LO mode is 891 cm⁻¹, by Raman spectroscopy (quoted by Errandonea and Garg, arXiv:1805.12418, 2018).", "The measured static permittivity is 9.32, in the basal plane, for an electric field perpendicular to the optical axis, between 13 and 80 K, by microwave dielectric resonance, on a single crystal (Jacob et al., arXiv:1209.5255, 2012).", "The measured refractive index is 2.165, for light of 1,064 nm polarised along c, by the minimum deviation method, on a single crystal (Kuwano and Saito, The Review of Laser Engineering, 1990).", "The measured refractive index is 1.957, for light of 1,064 nm polarised in the basal plane, by the minimum deviation method, on a single crystal (Kuwano and Saito, The Review of Laser Engineering, 1990).", "The measured elastic constants are C₁₁ = 244.5 GPa, C₃₃ = 313.7 GPa, C₄₄ = 48.2 GPa and C₆₆ = 16.2 GPa, at 300 K (quoted by Mittal et al., arXiv:1902.08004, 2019).", "The measured elastic constants are C₁₂ = 48.9 GPa and C₁₃ = 81.2 GPa (quoted by Errandonea and Garg, arXiv:1805.12418, 2018).", "Measured: band gap 3.8 eV.", "Measured: band gap 3.78 eV (optical absorption).", "Measured: band gap 3.8 eV (zircon, single crystal, optical absorption and reflectance).", "Measured: density 4.22 g/cm³ (298 K).", "Measured: optical gap 4.0 eV (approximate absorption edge).", "Measured: volume 13.28 Å³/atom (diffraction)."], "notes_on_the_results": {"notes": ["Through its 8 O, Y shares edges with 4 Y and 2 V, and corners with 4 V. Through its 4 O, V shares edges with 2 Y, and corners with 4 Y.", "The V₂O₅ in the mixture lies 12 meV per atom below a measured form, which is in space group Pmmn (COD 2020756).", "Only estimates put some other structures of this formula higher, so one may still be lower. They rest on stored DFT results in the DFT code's r²SCAN and the DFT code's r²SCAN+rVV10, shifted by a fit to the scale of the DFT code's r²SCAN. Only the shift depends on structures that a learned potential relaxed. The nearest is in space group I4_1/a, and is estimated to lie about 20 meV per atom higher.", "The relaxed crystal is itself among the listed phases, one from the Materials Project, and the Materials Project or the COD lists a sample in its space group.", "No moments survive from a start with parallel spins.", "The band gap is direct, at Γ."]}, "run_times": {"relaxation_and_ground_state": ["r²SCAN single point, 2 runs (12 atoms): 4 s (4×4×4 k-mesh, spin-polarised) and 6 s (256 k-points) on 4 vCPUs (Intel Xeon 6975P-C).", "r²SCAN relaxation (12 atoms, 4×4×4 k-mesh, 6 steps): 7 s on 4 vCPUs (Intel Xeon 6975P-C).", "r²SCAN single point with band energies, 3 runs (12 atoms, 4×4×4 k-mesh): from 3 s (bands at 9 k-points) to 11 s (bands at 10 k-points) on 4 vCPUs, summing to 21 s.", "Together these used 2.5 vCPU-minutes."]}}